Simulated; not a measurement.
{"formula": "ZnB4O7", "space_group": "Cmcm", "property": "band gap", "method": {"name": "HSE06, without phonons or spin–orbit coupling, but for the values that name the coupling", "program": "dft"}, "notes": ["HSE06's band edges were sought on its k-mesh, at points where the ground state's bands lie at or near their edges, and where its own levels pointed to a narrower gap. So a place that symmetry doesn't fix is usually taken from those bands, and is only rough.", "Coordinates of k are in the reciprocal axes of the conventional cell.", "The remaining notes are on the crystal's structure and ground state.", "A real form can lie above another if it is made at high pressure or temperature. DFT can also misrank two forms, as r²SCAN puts rutile above anatase, and hcp Co above bcc."], "values": {"band_gap_eV": 7.74, "gap_type": "indirect", "valence_top_at": "near k = (0, 0, 0.27)", "conduction_bottom_at": "Γ", "least_direct_gap_eV": 7.94, "least_direct_gap_at": "Γ", "band_gap_with_spin_orbit_eV": 7.74}, "structure": {"cell": {"a": 10.813, "b": 6.482, "c": 5.163}, "sites": [["Zn", "4c", 0, 0.2336, 0.25], ["B", "8e", 0.2976, 0, 0], ["B", "8g", 0.1174, 0.8079, 0.25], ["O", "4c", 0, 0.9218, 0.25], ["O", "8g", 0.2203, 0.9759, 0.25], ["O", "16h", 0.1279, 0.317, 0.5219]], "relaxed_in": "r²SCAN", "starting_structure": "a calculated one from the Materials Project"}, "ground_state": {"method": "r²SCAN", "program": "dft", "energy_above_hull_meV_per_atom": 22, "band_gap_eV": 6.36, "magnetic_order": "none"}, "notes_on_the_results": {"notes": ["Spin–orbit coupling doesn't change the gap in r²SCAN on this structure, and so is taken not to change HSE06's.", "The remaining notes are on the crystal's structure and ground state.", "The crystal lies 22 meV per atom above another structure of this formula, one from the Materials Project in space group Pbca."], "on_the_method": {"known_error": "In our tests on 19 crystals other than halides to which it gave over 6 eV, HSE06 missed the measured gap, mostly an edge of absorption, by 0.65 eV on average, and was usually too narrow."}}, "run_times": {"this_property": ["HSE06 single point with band energies (24 atoms, 36 k-points, bands at 3 k-points): 28 s on 16 vCPUs (AMD EPYC).", "r²SCAN+SOC single point with band energies (24 atoms, 75 k-points, with a search for the band edges): 2.7 min on 16 vCPUs (Intel Xeon).", "Together these used 51 vCPU-minutes.", "Of these, the runs added for a study of the band edges with spin–orbit coupling used 43 vCPU-minutes."]}}